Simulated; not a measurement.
{"formula": "ZrCoRuGa", "space_group": "F-43m", "property": "band gap", "method": {"name": "HSE06, without phonons or spin–orbit coupling", "program": "dft", "known_error": "In our tests on 44 magnetic insulators of 3d metals, HSE06 missed the measured gap, mostly an edge of absorption, by 0.7 eV on average, and was usually too wide."}, "notes": ["Whether the gap is direct is judged in the zone of the magnetic cell, which is twice as large as the crystal's primitive cell and folds its bands.", "HSE06 can open a false gap in a magnetic chalcogenide, pnictide or intermetallic compound of V, Cr, Fe, Co or Ni that is really a metal, or make a real gap far too wide: in one of our tests three times the measured one.", "The remaining notes are on the crystal's structure and ground state.", "r²SCAN puts the magnetic metals Cr, Fe and Co too low in energy beside many of their compounds, so one that has been made can seem unstable, most of all where that element is among its competing phases."], "caution": "Some of these results are doubtful; see the notes after them.", "values": {"band_gap_eV": 0.21, "gap_type": "indirect", "least_direct_gap_eV": 0.56, "sizes_of_the_largest_moments_within_atomic_spheres_μB": {"Co": 1.47}}, "structure": {"cell": {"a": 6.153}, "sites": [["Zr", "4a", 0, 0, 0], ["Co", "4c", 0.25, 0.25, 0.25], ["Ru", "4d", 0.75, 0.75, 0.75], ["Ga", "4b", 0.5, 0.5, 0.5]], "relaxed_in": "r²SCAN", "starting_structure": "a calculated one from the Open Quantum Materials Database"}, "ground_state": {"method": "r²SCAN", "program": "dft", "energy_above_hull_meV_per_atom": 34, "band_gap_eV": 0.0, "magnetic_order": "antiferromagnetic"}, "notes_on_the_results": {"notes": ["The moments change markedly in HSE06: one on Co is 1.47 μB, against 0.65 μB in r²SCAN.", "The remaining notes are on the crystal's structure and ground state.", "Only some starts reach its moments, and DFT often gives such a metal moments that the real one lacks, so this one's may not be real."]}, "run_times": {"this_property": ["HSE06 single point with band energies, 2 runs (8 atoms, 108 k-points, spin-polarised): 41 s (bands at 3 k-points) and 52 s (bands at 1 k-point) on 16 vCPUs (AMD EPYC).", "HSE06 single point (8 atoms, 108 k-points, spin-polarised): 26 s on 16 vCPUs (AMD EPYC).", "Together these used 32 vCPU-minutes."]}}